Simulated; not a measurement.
{"formula": "LiCrHfS4", "space_group": "Imma", "property": "band gap", "method": {"name": "HSE06, without phonons or spin–orbit coupling, but for the values that name the coupling", "program": "dft", "known_error": "In our tests on 44 magnetic insulators of 3d metals, HSE06 missed the measured gap, mostly an edge of absorption, by 0.7 eV on average, and was usually too wide."}, "notes": ["Whether the gap is direct is judged in the zone of the magnetic cell, which is twice as large as the crystal's primitive cell and folds its bands.", "HSE06 can open a false gap in a magnetic chalcogenide, pnictide or intermetallic compound of V, Cr, Fe, Co or Ni that is really a metal, or make a real gap far too wide: in one of our tests three times the measured one.", "That is with the moments along c, and is only an estimate, since a magnet's band edges may be other states in the two methods.", "The remaining notes are on the crystal's structure and ground state.", "r²SCAN can choose the wrong magnetic order, or give one to a crystal that really has none."], "structure": {"cell": {"a": 7.257, "b": 7.384, "c": 10.22}, "sites": [["Li", "4e", 0, 0.25, 0.633], ["Cr", "4c", 0.25, 0.25, 0.25], ["Hf", "4a", 0, 0, 0], ["S", "8h", 0, 0.0285, 0.2472], ["S", "8i", 0.241, 0.25, 0.01]], "relaxed_in": "r²SCAN", "starting_structure": "a calculated one from the Alexandria database"}, "values": {"band_gap_eV": 2.16, "gap_type": "direct", "least_direct_gap_eV": 2.16, "band_gap_with_spin_orbit_eV": 2.12}, "ground_state": {"method": "r²SCAN", "program": "dft", "energy_above_hull_meV_per_atom": 3, "band_gap_eV": 1.61, "band_gap_with_spin_orbit_eV": 1.57, "magnetic_order": "antiferromagnetic"}, "notes_on_the_results": {"notes": ["The gap with spin–orbit coupling is HSE06's, less the 0.04 eV that the coupling takes from the gap in r²SCAN on this structure."]}, "run_times": {"this_property": ["HSE06 single point with band energies (28 atoms, 18 k-points, bands at 6 k-points, spin-polarised): 2.6 min on 16 vCPUs (Intel Xeon)."]}}